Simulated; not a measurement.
{"formula": "LaNb8O14", "space_group": "Pbam", "property": "Bader charges", "method": {"name": "r²SCAN, with Bader's analysis of the density", "program": "our DFT code", "known_error": "In our tests on over 100 crystals, our DFT code's and VASP's mean charges of an element differed by 0.01 e in the median, and by about 0.3 e at most, in perchlorates, where our DFT code's match a calculation with all the electrons."}, "notes": ["Sites are numbered by element in the order of the structure's list, and are given only where an element's atoms differ by 0.05 e or more.", "A Bader charge is not an oxidation state: in a salt it's usually smaller, and in an alloy it also counts how the atoms share the space.", "Our own script averages the atoms' charges, and gives any maximum of the density on a bond between two like atoms of a non-metal or metalloid to those atoms.", "Electrons between the atoms, as in an electride, count as an atom's unless the density has a maximum there."], "values": {"mean_charges_e": {"La": 2.22, "Nb": 1.96, "O": -1.28}, "charges_of_unlike_sites_e": {"Nb1": 1.72, "Nb2": 2.72, "Nb3": 1.7, "O1": -1.27, "O2": -1.31, "O3": -1.29, "O4": -1.21, "O5": -1.27, "O6": -1.31}, "mean_basin_volumes_Å3": {"La": 18.9, "Nb": 11.3, "O": 12.4}}, "structure": {"cell": {"a": 9.158, "b": 10.304, "c": 5.978}, "sites": [["La", "2a", 0, 0, 0], ["Nb", "4g", 0.1199, 0.3359, 0], ["Nb", "4h", 0.1149, 0.8355, 0.5], ["Nb", "8i", 0.1258, 0.5765, 0.2307], ["O", "2b", 0, 0, 0.5], ["O", "2d", 0, 0.5, 0.5], ["O", "4g", 0.2286, 0.147, 0], ["O", "4h", 0.2339, 0.6804, 0.5], ["O", "8i", 0.0042, 0.7537, 0.2446], ["O", "8i", 0.2334, 0.9168, 0.2408]], "relaxed_in": "r²SCAN", "starting_structure": "a calculated one from the Materials Project"}, "ground_state": {"method": "r²SCAN", "program": "our DFT code", "energy_above_hull_meV_per_atom": 14, "magnetic_order": "none"}, "notes_on_the_results": {"notes": ["The remaining notes are on the crystal's structure and ground state.", "The ground state's Fermi level lies about 0.4 eV above a gap of about 0.5 eV, with 2 electrons between them for every 46 atoms."]}, "run_times": {"this_property": ["Our DFT code, r²SCAN single point with Bader charges (46 atoms, 168 k-points): 57 s on 16 vCPUs (AMD EPYC)."]}}